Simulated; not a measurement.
{"formula": "Cu2CdGeTeS3", "space_group": "Cm", "property": "band gap under pressure", "method": {"name": "r²SCAN, from cells of slightly less and more volume with the shape and atoms relaxed, at 0 K", "program": "dft", "known_error": "In our tests of r²SCAN on nine mostly stiff crystals without moments, the gap's dE/d ln V was on average 1.0 eV from the measured one and its dE/dP 7 meV per GPa, though a soft crystal's error per GPa can be many times that."}, "notes": ["The slopes leave out spin–orbit coupling, which can change them.", "The remaining notes are on the crystal's structure and ground state.", "r²SCAN puts Cu's and Ag's filled d levels too high, so such a compound's gap is typically 0.6 to 1.1 eV too narrow, and can close."], "values": {"gap_slope_with_pressure_meV_per_GPa": 51.9, "gap_slope_with_log_volume_eV": -3.56, "least_direct_gap_slope_with_log_volume_eV": -3.56, "hydrostatic_bulk_modulus_GPa": 68.5}, "structure": {"cell": {"a": 8.033, "b": 7.992, "c": 6.672, "beta": 125.58}, "sites": [["Cu", "4b", 0, 0.2234, 0], ["Cd", "2a", 0.4881, 0, 0.4547], ["Ge", "2a", 0.9656, 0, 0.4669], ["Te", "2a", 0.3575, 0, 0.7596], ["S", "2a", 0.8784, 0, 0.7346], ["S", "4b", 0.3474, 0.2754, 0.2073]], "relaxed_in": "r²SCAN", "starting_structure": "a calculated one from the Open Quantum Materials Database"}, "ground_state": {"method": "r²SCAN", "program": "dft", "energy_above_hull_meV_per_atom": 41, "band_gap_eV": 0.5, "band_gap_with_spin_orbit_eV": 0.49, "magnetic_order": "none"}, "notes_on_the_results": {"notes": ["With 2% less and more volume (steps of 0.02 in ln V), and the shape and atoms relaxed, the pressure changes by +1.44 and −1.31 GPa, which is a bulk modulus of 68.5 GPa. Each 1% of volume changes a by 0.31%, b by 0.32% and c by 0.36%, and the angles too.", "The r²SCAN gap changes by +72 meV when squeezed and by −70 meV when stretched, so dE/d ln V is −3.56 eV and dE/dP is 51.9 meV per GPa.", "The gap stays direct, so the least direct gap has nearly the same slope."]}, "run_times": {"this_property": ["r²SCAN relaxation in a fixed cell, 7 runs (8 atoms, 245 k-points): from 12 s (1 step) to 26 s (6 steps) on 16 vCPUs (AMD EPYC), summing to 2.2 min.", "r²SCAN single point with band energies, 3 runs (8 atoms, 128 k-points, bands at 73 k-points): 24 to 27 s each on 4 vCPUs (AMD EPYC), summing to 77 s.", "Together these used 40 vCPU-minutes."]}}